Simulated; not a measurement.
{"formula": "Ag3CrBr2Cl6", "space_group": "C2/m", "property": "relaxed structure and formation energy", "method": {"name": "r²SCAN+U (U = 1 eV on Cr)", "program": "dft", "known_error": "On oxides and halides with a U in our tests, it missed measured formation enthalpies by 0.03 eV per atom and volumes by 1% on average. Its competing phases and elements may have used any of our builds. Put on one zero, their energies agreed within 0.13 meV per atom in nine of ten, but about one magnetic run in fifty ended in another state."}, "notes": ["A learned potential took the relaxation's first steps, and DFT finished it. No distortion of lower symmetry was looked for, except any that an order of spins or orbitals brings, so the crystal may be unstable against one.", "The hull is built from a list of measured and predicted phases of these elements, in the same method. Most of those were relaxed by a learned potential and then loosely by DFT, which in a few left the potential's cell as it was.", "The energies of the metals with a U, and of O₂, F₂ and Cl₂, each have a shift that is fitted to measured formation enthalpies.", "The states at the Fermi level are averaged over about 0.1 eV.", "A label such as Ag1 counts that element's sites, in the structure's order.", "The formation energy is relative to fcc Ag, Cr's fitted energy, solid Br₂ and Cl₂'s fitted energy.", "Our list of phases has no other structure of this formula, so none was compared.", "r²SCAN+U can choose the wrong magnetic order, or give one to a crystal that really has none."], "caution": "Some of these results are doubtful; see the notes after them.", "values": {"formation_energy_eV_per_atom": -0.757, "energy_above_hull_meV_per_atom": 47, "band_gap_eV": 0.0, "states_at_fermi_level_per_eV_per_atom": 0.36, "unenhanced_sommerfeld_coefficient_mJ_per_K2_per_mol_of_atoms": 0.84, "density_g_per_cm3": 4.34, "volume_Å3_per_atom": 23.85, "magnetic_order": "antiferromagnetic", "kind_of_order_is_decided_in_this_method": true, "net_moment_μB_per_formula_unit": 0.0, "dimensions_of_bonding": 3, "is_polar": false, "nearest_neighbours_Å": {"Cr–Cl": 2.33, "Ag–Cl": 2.59, "Ag–Br": 2.64}, "neighbours": {"Ag1": "2 Br at 2.67 Å and 4 Cl at 2.79 Å [AgBr₂Cl₄ octahedron]", "Ag2": "4 Cl (2 at 2.59 and 2 at 2.80 Å) and 2 Br at 2.64 Å [AgCl₄Br₂ octahedron, angles 76 to 104°]", "Cr": "6 Cl (2 at 2.33 and 4 at 2.39 Å) [CrCl₆ octahedron]", "Br": "3 Ag (2 at 2.64 and 1 at 2.67 Å)", "Cl1": "1 Cr at 2.33 Å and 2 Ag at 2.80 Å", "Cl2": "1 Cr at 2.39 Å and 2 Ag at 2.59 and 2.79 Å"}, "shortest_distances_of_other_pairs_Å": {"Ag–Ag": 3.67, "Ag–Cr": 3.78}, "lowest_mixture_of_other_formulas": [{"formula": "CrCl3", "space_group": "R-3", "share_of_atoms": 0.333, "formation_energy_eV_per_atom": -1.42, "structure_is_from": "the Materials Project"}, {"formula": "Ag3Cl4", "space_group": "P-1", "share_of_atoms": 0.292, "formation_energy_eV_per_atom": -0.613, "structure_is_by_analogy": true}, {"formula": "Ag3Br2Cl2", "space_group": "P-1", "share_of_atoms": 0.292, "formation_energy_eV_per_atom": -0.518, "structure_is_from": "OQMD"}, {"formula": "Br2", "share_of_atoms": 0.083}], "energy_above_that_mixture_meV_per_atom": 47}, "structure": {"cell": {"a": 13.235, "b": 7.339, "c": 5.892, "beta": 90.58}, "sites": [["Ag", "2a", 0, 0, 0], ["Ag", "4f", 0.25, 0.25, 0.5], ["Cr", "2d", 0, 0.5, 0.5], ["Br", "4i", 0.1767, 0, 0.2226], ["Cl", "4i", 0.3652, 0, 0.7502], ["Cl", "8j", 0.0815, 0.2677, 0.7185]], "relaxed_in": "r²SCAN+U (U = 1 eV on Cr)", "before_relaxation": {"source": "a calculated one from the Alexandria database", "space_group": "C2/m", "cell": {"a": 13.692, "b": 7.403, "c": 5.89, "beta": 93.02}, "sites": [["Ag", "2a", 0, 0, 0], ["Ag", "4f", 0.25, 0.25, 0.5], ["Cr", "2d", 0, 0.5, 0.5], ["Br", "4i", 0.1781, 0, 0.2211], ["Cl", "4i", 0.368, 0, 0.7288], ["Cl", "8j", 0.0765, 0.2745, 0.7259]]}}, "notes_on_the_results": {"notes": ["Through its 2 Br and 4 Cl, Ag1 shares corners with 8 Ag (Ag–Br/Cl–Ag 127 to 128°) and 4 Cr. Through its 2 Br and 4 Cl, Ag2 shares edges with 2 Ag and 2 Cr, and corners with 4 Ag (Ag–Br/Cl–Ag 127 to 128°). Through its 6 Cl, Cr shares edges with 4 Ag, and corners with 4 Ag.", "Occupations of the d shells' natural orbitals, out of 1 for each spin, with U = 1 eV on Cr: Cr, majority 0.98, 0.97 × 2, 0.40, 0.37 and minority 0.27, 0.24, 0.08 × 3.", "The electrons with a U may settle in several states, and this is the lowest that a search found in this cell.", "The crystal comes out as a metal with its U, which suits insulators: a U favours moments, and an order of charges or orbitals that would open a gap can be missed."]}, "run_times": {"relaxation_and_ground_state": ["The learned potential PET-OMat, first guess at the structure, which DFT may not use (12 atoms): 13 s on 4 vCPUs (AMD EPYC).", "r²SCAN+U single point, 18 runs: from 20 s (12 atoms, 32 k-points, spin-polarised) to 65 s (24 atoms, 16 k-points, spin-polarised, light settings) on 4 vCPUs (Intel Xeon), summing to 11 min.", "r²SCAN+U single point, 12 runs (spin-polarised): from 11 s (12 atoms, 72 k-points, light settings) to 85 s (24 atoms, 162 k-points) on 16 vCPUs (Intel Xeon), summing to 6.7 min.", "r²SCAN+U search for the lowest filling of the orbitals, 2 runs (9 k-points, spin-polarised, light settings): 20 s (12 atoms) and 29 s (24 atoms) on 4 vCPUs (Intel Xeon).", "r²SCAN+U relaxation (12 atoms, 144 k-points, spin-polarised, 8 steps): 33 s on 16 vCPUs (Intel Xeon).", "r²SCAN+U single point with band energies (24 atoms, 162 k-points, bands at 125 k-points, spin-polarised): 2.6 min on 16 vCPUs (Intel Xeon).", "Together these used 3.4 vCPU-hours."]}}